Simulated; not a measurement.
{"formula": "ScCo12B6", "space_group": "R-3m", "property": "plasma frequency and Fermi velocity", "method": {"name": "r²SCAN", "program": "The DFT code and BoltzTraP2 26.3.1", "known_error": "In our tests on 28 metals, its plasma frequencies missed the measured ones by 13% in the median and were mostly too high, most of all in the magnets Fe and FeSn, at 1.7 and 2.6 times the measured."}, "notes": ["BoltzTraP2 interpolated the bands from 1024 irreducible k-points. The sums over the Fermi surface are at 300 K, without spin–orbit coupling. The plasma frequency is Drude's, unscreened. All electrons are taken to have one mean free path λ, which isn't calculated. Correlations that make electrons heavier are left out.", "These are the figures of the magnetic order that is given, and can change much with that order.", "The remaining notes are on the crystal's structure and ground state.", "r²SCAN puts the magnetic metals Cr, Fe and Co too low in energy beside many of their compounds, so one that has been made can seem unstable, most of all where that element is among its competing phases.", "r²SCAN can give a metal moments that are too large, or that the real one lacks, and can choose the wrong order."], "caution": "The crystal's structure or ground state is in some doubt; see the notes after the results.", "structure": {"cell": {"a": 9.304, "c": 7.289}, "sites": [["Sc", "3a", 0, 0, 0], ["Co", "18g", 0.3685, 0, 0.5], ["Co", "18h", 0.0896, 0.9104, 0.3628], ["B", "18h", 0.151, 0.849, 0.6161]], "relaxed_in": "r²SCAN", "starting_structure": "a calculated one from the Alexandria database"}, "values": {"plasma_frequency_eV": 2.85, "rms_fermi_velocity_1e5_m_per_s": 2.07, "resistivity_times_mean_free_path_1e-16_ohm_m2": 15.4, "lowest_plasma_frequency_eV": 2.55, "highest_plasma_frequency_eV": 2.98, "resistivity_times_mean_free_path_along_best_axis_1e-16_ohm_m2": 15.2, "resistivity_times_mean_free_path_along_worst_axis_1e-16_ohm_m2": 15.8, "spin_polarisation_of_current_percent": 51}, "ground_state": {"method": "r²SCAN", "program": "dft", "energy_above_hull_meV_per_atom": 66, "magnetic_order": "ferromagnetic", "kind_of_order_is_decided_in_this_method": false}, "notes_on_the_results": {"notes": ["The plasma frequency is 2.98 eV in the ab plane and 2.55 along c, with a root mean square of 2.85.", "The resistivity times λ is 15.2 × 10⁻¹⁶ Ω m² in the ab plane and 15.8 along c, with a harmonic mean of 15.4.", "The mean plasma frequency is 2.47 eV for the majority spin and 1.41 eV for the minority spin, which add in squares. In these sums the two spins have 0.22 and 0.47 states per eV and atom, with root-mean-square velocities of 3.20 and 1.24 × 10⁵ m/s. With one relaxation time, the current's spin polarisation is 51%, in favour of the majority spin.", "The remaining notes are on the crystal's structure and ground state.", "The magnetic order is undecided, since the lowest states are too close to rank with confidence."]}, "run_times": {"this_property": ["r²SCAN single point with band energies, 11 runs (19 atoms, 1,024 k-points, spin-polarised): from 28 s (bands at 55 k-points) to 2.8 min (bands at 256 k-points) on 16 vCPUs, summing to 16 min.", "BoltzTraP2, band interpolation and Boltzmann transport, 4 runs (19 atoms, 22 bands): from 8 s (55 irreducible k-points) to 17 s (1,024 irreducible k-points) on 4 vCPUs (AMD EPYC), summing to 42 s.", "Together these used 4.4 vCPU-hours."]}}